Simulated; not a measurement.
{"material": "amorphous SiO₂/largely crystalline HfO₂ with an oxide layer of V, at 3.6×10¹⁴ cations/cm²", "family": "thinner and thicker dipole layers between amorphous silica and largely crystalline hafnia", "design": {"dopant": "V", "codopant": null, "share": 50, "cations": 4}, "added_cations_1e14_per_cm2": {"V": 3.63}, "method": "Learned potentials made this structure. NEP89 quenched the two films, and PET-MAD relaxed them, and then, with every mass set to 25 u, melted the middle of the stack at 5000 K, held it at 3200 K for 4.5 ps, cooled it to 1400 K in 9 ps and then to 100 K, and relaxed it. r²SCAN at 500 eV (PAW, Γ point, dipole correction) then relaxed it for up to 12 steps, towards 0.12 eV/Å. Atoms tagged 0 stayed where the potentials put them, and those tagged 2 moved as one body. The undoped stacks' and crystalline oxides' values were calculated beforehand in the DFT code, with the same PAW files. A threshold shift is the vacuum step of a blank, which is the same stack with a layer of HfO₂, less this stack's. The blank's layer has as many cations as this one. What HSE06 adds to the blank is taken from a blank with eight. No cell was tested for whether bonds still join the silica to the hafnia.", "check_against_measurements": "At this dose the method failed its check. With La, Al and Y, mean shifts from the blank were 0.165 V off, where predicting no shift gives 0.166, though the three came out in the measured order. From the stack with no layer, which wasn't the check's zero, they were 0.05 V off. The measured values were interpolated or scaled from other doses, and the other elements and quantities are unchecked at this one. No measured shift was compared for V.", "limits": "There is no silicon channel, gate metal or fixed charge, and the layer was put at the interface by hand. The potentials have no explicit long-range electrostatics. PET-MAD's energies favour large dipoles more than r²SCAN's do, so it probably exaggerates differences between layers. The slab's free faces can set its gap. The melt's height is fixed by an assumed volume for each oxide, which the added thickness mostly repeats.", "note": "This is one small glass. Its step scatters from glass to glass by 0.6 to 1.2 V, depending on the layer, so only the mean of many is a prediction. A state's shares are as the DFT code divides it among the atoms, and another division would give other shares.", "zero_of_the_shifts": "The blank only adds HfO₂ to HfO₂, which should shift nothing, yet its vacuum step lies 0.21 ± 0.05 V from that of the stack with no layer, for an unknown cause. So the zero of these shifts is unsure by about that much, and those from the blank were mostly more negative than the measured ones. This layer's mean shift is negative from the blank and positive from the stack with no layer, so the calculation doesn't show which way it moves a threshold.", "threshold_shift_of_all_cells_V": {"mean": -0.183, "standard_error": 0.064, "cells": 127, "mean_from_the_stack_with_no_layer": 0.032}, "r2SCAN": {"vacuum_step_hafnia_less_silica_eV": -0.439, "slab_gap_eV": 1.096, "highest_filled_state_shares": {"Si": 0.0, "O": 0.95, "Hf": 0.04, "V": 0.0}, "lowest_empty_state_shares": {"Si": 0.01, "O": 0.23, "Hf": 0.0, "V": 0.76}, "threshold_shift_V": -1.501, "largest_force_left_eV_per_angstrom": 0.072, "dopants": {"V": {"effective_coordination_number": 3.58, "oxygen_bond_angstrom": 1.706, "share_of_its_oxygens_on_Si": 0.29, "share_of_its_oxygens_on_Hf": 0.5}}, "Si_O_Si_bridges": 44, "oxygens_on_one_Si": 8, "O_O_bonds": 0}, "structure_from_the_learned_potentials": {"cell_angstrom": [10.5, 10.5, 28.0], "elements": "Si O O Si O O O O O O O O O O Si O O O O Si O Si O Si O O O Si O O Si O Si Si O O O O O Si O O Si Si Si Si Si O O O O O O Si Si O O O Si Si Si Si O O O O O O Si Si O O O O O Hf O O Hf Hf O O O Hf Hf O Hf O Hf O O Hf O O O O O O O O O O Hf Hf O Hf O Hf Hf Hf O O Hf O O O O O O O O Hf O O O O O O Hf O O Hf O Hf Hf O Hf O Hf Hf Hf O O O V O V V O V O O O O O O O O", "tags": "01100000110010110111111101010010011001101110101111100110110000110000011012222112121222122211122222122121112111112111221112112121122211112221212211111111111111", "positions_angstrom": [[5.218, 5.362, 7.802], [0.757, 6.053, 11.254], [7.978, 3.704, 9.092], [4.324, 3.213, 5.913], [1.137, 1.319, 5.729], [6.629, 0.207, 5.932], [0.399, 10.289, 7.883], [4.559, 6.758, 7.243], [1.793, 5.484, 8.838], [8.902, 5.065, 12.318], [2.836, 3.386, 5.272], [2.194, 7.564, 6.459], [1.0, 8.054, 9.59], [7.838, 1.337, 8.049], [1.524, 3.857, 8.903], [9.077, 5.979, 9.849], [4.456, 1.588, 6.042], [9.168, 9.389, 9.655], [5.729, 7.193, 11.146], [6.357, 3.121, 14.251], [5.37, 5.464, 9.349], [4.142, 10.07, 9.188], [3.049, 0.671, 9.638], [5.347, 2.985, 11.494], [0.028, 6.51, 5.311], [4.898, 3.802, 14.368], [10.154, 7.907, 7.464], [9.639, 6.145, 11.368], [5.563, 3.87, 5.037], [4.366, 4.037, 7.336], [8.105, 5.465, 13.704], [4.326, 9.26, 6.091], [7.028, 4.199, 5.739], [9.226, 4.691, 8.856], [9.572, 10.273, 12.176], [3.38, 8.829, 8.455], [7.637, 2.713, 5.947], [4.944, 9.616, 10.497], [4.005, 2.077, 11.709], [1.472, 2.885, 6.008], [3.244, 6.608, 10.629], [7.304, 9.411, 11.524], [5.767, 8.759, 11.586], [0.607, 7.782, 6.141], [1.712, 6.623, 10.047], [0.201, 0.11, 6.262], [8.535, 10.25, 10.871], [4.898, 4.573, 11.58], [7.652, 4.119, 14.45], [6.396, 2.627, 12.679], [7.855, 8.786, 14.525], [1.792, 2.91, 7.599], [9.182, 0.542, 5.95], [4.754, 5.97, 10.744], [7.488, 2.198, 9.402], [9.522, 5.233, 7.36], [6.012, 2.474, 10.067], [10.5, 9.136, 14.069], [10.381, 8.952, 8.696], [7.81, 1.194, 6.447], [5.103, 0.162, 6.484], [3.623, 8.076, 7.03], [10.463, 3.739, 9.297], [8.266, 1.282, 10.511], [5.194, 0.178, 8.091], [0.514, 9.245, 5.427], [6.644, 5.122, 7.034], [0.252, 3.848, 5.535], [9.777, 5.136, 5.773], [2.732, 1.786, 10.764], [2.392, 3.21, 10.09], [8.309, 4.967, 5.051], [1.374, 5.054, 14.671], [5.576, 8.488, 21.138], [5.577, 5.769, 20.954], [2.079, 7.023, 22.535], [2.078, 5.77, 20.954], [1.433, 1.275, 11.641], [0.171, 8.822, 17.474], [5.574, 1.768, 22.527], [8.956, 7.66, 17.784], [3.824, 0.475, 22.892], [1.924, 2.319, 18.386], [7.325, 9.606, 21.424], [0.326, 4.361, 21.441], [2.073, 3.243, 21.145], [2.221, 0.404, 18.875], [7.322, 2.915, 22.961], [9.073, 1.768, 22.53], [9.076, 3.246, 21.148], [6.841, 10.475, 17.761], [3.466, 4.761, 15.345], [7.475, 5.322, 18.88], [7.325, 8.17, 22.957], [2.069, 0.52, 20.94], [9.08, 5.774, 20.96], [9.072, 0.521, 20.941], [2.078, 8.49, 21.137], [0.525, 9.819, 19.178], [0.323, 2.915, 22.963], [5.574, 0.517, 20.94], [4.786, 4.694, 16.882], [3.826, 4.358, 21.434], [2.409, 5.953, 18.789], [0.285, 4.526, 19.297], [9.36, 5.989, 18.837], [3.827, 8.172, 22.956], [4.094, 3.002, 17.897], [0.377, 3.366, 17.621], [5.591, 7.576, 14.589], [9.233, 9.884, 16.662], [3.71, 4.353, 19.339], [5.576, 7.022, 22.536], [6.688, 1.992, 15.367], [3.153, 2.459, 15.923], [6.039, 2.753, 18.193], [7.322, 0.473, 22.896], [3.829, 5.726, 22.908], [3.542, 9.442, 19.338], [2.134, 4.76, 17.147], [5.392, 9.031, 16.076], [3.827, 9.606, 21.42], [0.547, 2.188, 15.805], [9.306, 6.276, 14.535], [7.327, 5.727, 22.914], [0.733, 7.102, 18.688], [9.077, 8.493, 21.146], [9.939, 5.124, 16.899], [7.574, 8.748, 16.764], [5.576, 3.242, 21.142], [0.334, 5.727, 22.917], [2.072, 1.768, 22.528], [3.958, 7.004, 18.224], [5.857, 6.178, 17.995], [4.995, 9.539, 17.96], [6.393, 8.136, 18.474], [0.328, 9.608, 21.422], [0.321, 0.473, 22.897], [9.079, 7.025, 22.542], [7.383, 1.812, 17.216], [7.325, 4.36, 21.439], [4.087, 0.923, 17.958], [3.824, 2.916, 22.957], [0.331, 8.171, 22.956], [1.042, 10.413, 12.717], [9.268, 7.578, 12.088], [9.077, 8.804, 13.336], [1.912, 1.264, 15.716], [6.854, 6.423, 13.516], [0.225, 5.942, 15.518], [5.25, 8.857, 13.083], [1.886, 9.248, 12.117], [3.961, 6.536, 14.77], [1.939, 0.525, 14.146], [6.682, 6.804, 16.281], [1.713, 10.364, 16.853], [0.845, 7.417, 15.998], [9.148, 2.487, 17.779]]}, "structure_after_r2SCAN": {"cell_angstrom": [10.5, 10.5, 28.0], "elements": "Si O O Si O O O O O O O O O O Si O O O O Si O Si O Si O O O Si O O Si O Si Si O O O O O Si O O Si Si Si Si Si O O O O O O Si Si O O O Si Si Si Si O O O O O O Si Si O O O O O Hf O O Hf Hf O O O Hf Hf O Hf O Hf O O Hf O O O O O O O O O O Hf Hf O Hf O Hf Hf Hf O O Hf O O O O O O O O Hf O O O O O O Hf O O Hf O Hf Hf O Hf O Hf Hf Hf O O O V O V V O V O O O O O O O O", "tags": "01100000110010110111111101010010011001101110101111100110110000110000011012222112121222122211122222122121112111112111221112112121122211112221212211111111111111", "positions_angstrom": [[5.218, 5.362, 7.802], [0.811, 6.038, 11.233], [8.011, 3.701, 9.087], [4.324, 3.213, 5.913], [1.137, 1.319, 5.729], [6.629, 0.207, 5.932], [0.399, 10.289, 7.883], [4.559, 6.758, 7.243], [1.833, 5.478, 8.824], [8.984, 5.05, 12.295], [2.836, 3.386, 5.272], [2.194, 7.564, 6.459], [1.017, 8.041, 9.569], [7.838, 1.337, 8.049], [1.556, 3.854, 8.911], [9.114, 5.986, 9.832], [4.456, 1.588, 6.042], [9.194, 9.391, 9.668], [5.764, 7.195, 11.176], [6.534, 3.079, 14.216], [5.398, 5.478, 9.344], [4.158, 10.059, 9.202], [3.078, 0.667, 9.667], [5.418, 2.986, 11.498], [0.028, 6.51, 5.311], [5.069, 3.751, 14.341], [10.154, 7.907, 7.464], [9.696, 6.135, 11.344], [5.563, 3.87, 5.037], [4.366, 4.037, 7.336], [8.26, 5.47, 13.715], [4.326, 9.26, 6.091], [7.028, 4.199, 5.739], [9.256, 4.687, 8.857], [9.664, 10.265, 12.174], [3.38, 8.829, 8.455], [7.637, 2.713, 5.947], [4.964, 9.592, 10.505], [4.075, 2.084, 11.713], [1.472, 2.885, 6.008], [3.284, 6.602, 10.62], [7.344, 9.423, 11.493], [5.821, 8.768, 11.601], [0.607, 7.782, 6.141], [1.755, 6.624, 10.028], [0.201, 0.11, 6.262], [8.586, 10.261, 10.893], [4.966, 4.574, 11.578], [7.789, 4.117, 14.435], [6.52, 2.622, 12.632], [8.095, 8.821, 14.531], [1.792, 2.91, 7.599], [9.182, 0.542, 5.95], [4.798, 5.974, 10.752], [7.528, 2.195, 9.408], [9.522, 5.233, 7.36], [6.051, 2.468, 10.058], [10.739, 9.057, 13.982], [10.381, 8.952, 8.696], [7.81, 1.194, 6.447], [5.103, 0.162, 6.484], [3.623, 8.076, 7.03], [10.495, 3.746, 9.309], [8.331, 1.293, 10.51], [5.194, 0.178, 8.091], [0.514, 9.245, 5.427], [6.644, 5.122, 7.034], [0.252, 3.848, 5.535], [9.777, 5.136, 5.773], [2.785, 1.794, 10.79], [2.429, 3.203, 10.091], [8.309, 4.967, 5.051], [1.681, 4.944, 14.732], [6.011, 8.216, 21.186], [6.012, 5.497, 21.002], [2.514, 6.752, 22.584], [2.513, 5.498, 21.002], [1.514, 1.287, 11.707], [0.599, 8.638, 17.516], [6.009, 1.496, 22.575], [9.352, 7.561, 17.899], [4.259, 0.203, 22.94], [2.215, 2.111, 18.411], [7.76, 9.334, 21.472], [0.761, 4.089, 21.49], [2.508, 2.971, 21.193], [2.624, 0.234, 18.948], [7.758, 2.643, 23.009], [9.508, 1.496, 22.578], [9.511, 2.974, 21.197], [7.356, 10.472, 17.744], [3.791, 4.796, 15.393], [7.884, 5.258, 18.825], [7.76, 7.898, 23.006], [2.504, 0.248, 20.989], [9.515, 5.502, 21.008], [9.508, 0.249, 20.989], [2.513, 8.218, 21.186], [0.952, 9.613, 19.224], [0.758, 2.643, 23.011], [6.009, 0.245, 20.988], [5.175, 4.637, 16.854], [4.261, 4.086, 21.482], [2.778, 5.702, 18.896], [0.702, 4.34, 19.309], [9.768, 5.845, 18.9], [4.262, 7.9, 23.004], [4.4, 2.928, 17.873], [0.763, 3.21, 17.598], [5.85, 7.668, 14.664], [9.721, 9.671, 16.599], [4.089, 4.102, 19.406], [6.012, 6.75, 22.585], [6.908, 1.938, 15.299], [3.537, 2.152, 15.914], [6.381, 2.732, 18.144], [7.758, 0.202, 22.945], [4.264, 5.455, 22.957], [3.99, 9.276, 19.353], [2.618, 4.468, 17.203], [5.723, 9.052, 16.194], [4.262, 9.334, 21.468], [0.928, 1.985, 15.834], [9.526, 6.199, 14.521], [7.762, 5.455, 22.962], [1.158, 6.899, 18.681], [9.512, 8.221, 21.194], [10.382, 5.043, 16.901], [8.006, 8.666, 16.834], [6.011, 2.97, 21.19], [0.769, 5.455, 22.965], [2.508, 1.496, 22.576], [4.339, 6.717, 18.412], [6.242, 6.103, 17.994], [5.495, 9.608, 18.08], [6.791, 8.084, 18.514], [0.763, 9.336, 21.47], [0.756, 0.201, 22.945], [9.514, 6.753, 22.59], [7.697, 1.834, 17.14], [7.76, 4.088, 21.487], [4.481, 0.892, 18.124], [4.259, 2.644, 23.006], [0.766, 7.899, 23.004], [1.236, 10.353, 12.721], [9.34, 7.575, 12.054], [9.27, 8.797, 13.309], [2.281, 1.035, 15.719], [7.047, 6.481, 13.544], [0.486, 5.861, 15.467], [5.374, 8.877, 13.122], [2.051, 9.247, 11.983], [4.249, 6.589, 14.896], [2.243, 0.326, 14.099], [7.03, 6.823, 16.276], [2.168, 10.169, 16.883], [1.166, 7.306, 15.948], [9.458, 2.493, 17.698]]}, "run_times": ["melt and quench of 2 cells with the learned potential PET-MAD, 64 runs (158 atoms): 4,164 to 5,514 s each on 4 vCPUs (AMD EPYC).", "r²SCAN relaxation, 128 runs (158 atoms): 107 to 878 s each on 16 vCPUs (AMD EPYC, Intel Xeon).", "HSE06 single point, 4 runs (158 atoms): 490 to 1,251 s each on 16 vCPUs (AMD EPYC, Intel Xeon)."]}